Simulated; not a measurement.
{"formula": "Rh2PtZn3", "space_group": "P4/mmm", "property": "Bader charges", "method": {"name": "r²SCAN, with Bader's analysis of the density", "program": "our DFT code", "known_error": "In our tests on over 100 crystals, our DFT code's and VASP's mean charges of an element differed by 0.01 e in the median, and by about 0.3 e at most, in perchlorates, where our DFT code's match a calculation with all the electrons."}, "notes": ["Sites are numbered by element in the order of the structure's list, and are given only where an element's atoms differ by 0.05 e or more.", "A Bader charge is not an oxidation state: in a salt it's usually smaller, and in an alloy it also counts how the atoms share the space.", "Our own script averages the atoms' charges, and gives any maximum of the density on a bond between two like atoms of a non-metal or metalloid to those atoms.", "Electrons between the atoms, as in an electride, count as an atom's unless the density has a maximum there.", "The values leave out spin–orbit coupling."], "caution": "The crystal's structure or ground state is in some doubt; see the notes after the results.", "values": {"mean_charges_e": {"Rh": -0.47, "Pt": -0.67, "Zn": 0.54}, "charges_of_unlike_sites_e": {"Zn1": 0.47, "Zn2": 0.57}, "mean_basin_volumes_Å3": {"Rh": 16.1, "Pt": 18.2, "Zn": 10.2}}, "structure": {"cell": {"a": 3.006, "c": 8.981}, "sites": [["Rh", "2g", 0, 0, 0.3353], ["Pt", "1a", 0, 0, 0], ["Zn", "1d", 0.5, 0.5, 0.5], ["Zn", "2h", 0.5, 0.5, 0.1742]], "relaxed_in": "r²SCAN", "starting_structure": "a calculated one from the Alexandria database"}, "ground_state": {"method": "r²SCAN", "program": "our DFT code", "energy_above_hull_meV_per_atom": 19, "magnetic_order": "none"}, "notes_on_the_results": {"notes": ["The remaining notes are on the crystal's structure and ground state.", "Another structure of this formula, one from Alexandria in space group P-3m1, lies 19 meV per atom below the crystal."]}, "run_times": {"this_property": ["Our DFT code, r²SCAN single point with Bader charges (6 atoms, 1,024 k-points): 17 s on 4 vCPUs (AMD EPYC)."]}}